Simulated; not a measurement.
{"formula": "Fe2NiAl3", "space_group": "Pmmm", "property": "magnetic moments under pressure", "method": {"name": "r²SCAN, from cells of slightly less and more volume with the shape and atoms relaxed, at 0 K", "program": "dft", "known_error": "In our tests of r²SCAN on three strongly magnetic metals, the net moment's fall with pressure was within 12% of the measured one in two of them, but three times too small in YFe₂, and in 29 crystals whose d ln m/d ln V was 1 or more, another meta-GGA found no magnetic order in half, and typically differed by a factor of two in the rest."}, "notes": ["The remaining notes are on the crystal's structure and ground state.", "r²SCAN puts the magnetic metals Cr, Fe and Co too low in energy beside many of their compounds, so one that has been made can seem unstable, most of all where that element is among its competing phases.", "r²SCAN can give a metal moments that are too large, or that the real one lacks, and can choose the wrong order."], "caution": "The crystal's structure or ground state is in some doubt; see the notes after the results.", "values": {"log_moment_slope_with_log_volume": 1.51, "hydrostatic_bulk_modulus_GPa": 130}, "structure": {"cell": {"a": 2.711, "b": 2.888, "c": 9.512}, "sites": [["Fe", "2q", 0, 0, 0.3273], ["Ni", "1a", 0, 0, 0], ["Al", "1h", 0.5, 0.5, 0.5], ["Al", "2t", 0.5, 0.5, 0.1566]], "relaxed_in": "r²SCAN", "starting_structure": "a calculated one from the Alexandria database"}, "ground_state": {"method": "r²SCAN", "program": "dft", "energy_above_hull_meV_per_atom": 44, "magnetic_order": "antiferromagnetic"}, "notes_on_the_results": {"notes": ["With 2% less and more volume (steps of 0.02 in ln V), and the shape and atoms relaxed, in the same magnetic order, the pressure changes by +2.64 and −2.54 GPa, which is a bulk modulus of 130 GPa. Each 1% of volume changes a by 0.20%, b by 0.22% and c by 0.57%.", "The integral of the spin density's size, which is 0.89 μB per atom, changes by −3.21% when squeezed and by +2.85% when stretched, so d ln m/d ln V is 1.51.", "The remaining notes are on the crystal's structure and ground state.", "The crystal's relaxation began in space group P4/mmm with 6 atoms in the primitive cell, and didn't keep that symmetry.", "Against the structure on which the magnetic orders were first compared, the lowest one's relaxation strains the crystal by up to 3.3%."]}, "run_times": {"this_property": ["r²SCAN relaxation in a fixed cell, 8 runs (12 atoms, 616 k-points, spin-polarised): from 14 s (1 step) to 37 s (3 steps) on 16 vCPUs, summing to 3.5 min."]}}